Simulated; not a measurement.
{"formula": "HfTi2Ir", "space_group": "Immm", "property": "magnetic moments under pressure", "method": {"name": "r²SCAN, from cells of slightly less and more volume with the shape and atoms relaxed, at 0 K", "program": "dft", "known_error": "In our tests of r²SCAN on three strongly magnetic metals, the net moment's fall with pressure was within 12% of the measured one in two of them, but three times too small in YFe₂, and in 29 crystals whose d ln m/d ln V was 1 or more, another meta-GGA found no magnetic order in half, and typically differed by a factor of two in the rest."}, "notes": ["The values leave out spin–orbit coupling.", "The remaining notes are on the crystal's structure and ground state.", "r²SCAN can give a metal moments that are too large, or that the real one lacks, and can choose the wrong order."], "structure": {"cell": {"a": 3.26, "b": 4.444, "c": 9.446}, "sites": [["Hf", "2a", 0, 0, 0], ["Ti", "4j", 0.5, 0, 0.2669], ["Ir", "2c", 0.5, 0.5, 0]], "relaxed_in": "r²SCAN", "starting_structure": "a calculated one from the Alexandria database"}, "values": {"log_moment_slope_with_log_volume": 2.27, "hydrostatic_bulk_modulus_GPa": 155}, "ground_state": {"method": "r²SCAN", "program": "dft", "energy_above_hull_meV_per_atom": 39, "magnetic_order": "antiferromagnetic"}, "notes_on_the_results": {"notes": ["With 2% less and more volume (steps of 0.02 in ln V), and the shape and atoms relaxed, in the same magnetic order, the pressure changes by +3.21 and −3.00 GPa, which is a bulk modulus of 155 GPa. Each 1% of volume changes a by 0.41%, b by 0.23% and c by 0.36%.", "The integral of the spin density's size, which is 0.33 μB per atom, changes by −4.90% when squeezed and by +4.17% when stretched, so d ln m/d ln V is 2.27."]}, "run_times": {"this_property": ["r²SCAN relaxation in a fixed cell, 6 runs (8 atoms, 640 k-points, spin-polarised): from 13 s (1 step) to 31 s (2 steps) on 16 vCPUs, summing to 2.0 min."]}}